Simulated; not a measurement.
{"formula": "Ca8Ga2Sn", "space_group": "C2/m", "property": "orbital make-up of the electronic states", "method": {"name": "r²SCAN, with Löwdin's projections of the states", "program": "our DFT code", "known_error": "In our tests on 61 crystals, our DFT code and VASP agreed within 0.05 eV on a centre and 1 point on a share nine times in ten, but another choice of orbitals often changes a share by 10 to 60% of itself, and typically moves a centre by 0.1 eV, or by 0.3 for an early metal's d and 0.7 for a metal's p."}, "notes": ["Our DFT code projects the states on free atoms' orbitals, made orthogonal by Löwdin's method, and our own script averages over energy, so counts and shares are approximate.", "A shell's centre is the mean energy of the middle 80% of its filled states, over all its element's atoms, and its marks are the means around their 10% and 90% points. Its count includes its share of the bonds, so a formally empty shell has one too.", "Energies are from the Fermi level, and states are counted down to −17 eV. A shell may have gaps between its marks, so its centre is a mean and needn't be a level. Weight in a distant band can pull a mark far out, and the centre too.", "Densities of states are of both spins, and are converged to about 5%, except beside narrow peaks and in dips. Those at the Fermi level are averaged over about 0.1 eV, so beside a steep edge they take in its tail.", "The rest of the states lies in shells that aren't named, such as most elements' outer s, or in no orbital, as between the atoms. Most metals' empty p shells aren't projected on, so their neighbours' counts and shares take in part of that weight.", "The empty d shell of Ca is projected on for the shares, and not for the counts.", "The d shell of Ca is wide enough to take in part of the neighbours' states, so its weight at the Fermi level can be too high.", "These states are calculated without spin–orbit coupling, which would split Sn 5p."], "caution": "The crystal's structure or ground state is in some doubt; see the notes after the results.", "structure": {"cell": {"a": 18.641, "b": 5.278, "c": 7.552, "beta": 111}, "sites": [["Ca", "4i", 0.0983, 0, 0.4562], ["Ca", "4i", 0.1721, 0, 0.9591], ["Ca", "4i", 0.3, 0, 0.6926], ["Ca", "4i", 0.4702, 0, 0.2192], ["Ga", "4i", 0.3204, 0, 0.3091], ["Sn", "2a", 0, 0, 0]], "relaxed_in": "r²SCAN", "starting_structure": "a calculated one from the Alexandria database"}, "values": {"filled_shells": {"Ga 4s": {"electrons_per_atom": 1.6, "centre_eV": -6.03, "lower_mark_eV": -6.4, "upper_mark_eV": -3.9}, "Ga 4p": {"electrons_per_atom": 3.9, "centre_eV": -1.36, "lower_mark_eV": -2.7, "upper_mark_eV": -0.8}, "Sn 5s": {"electrons_per_atom": 1.7, "centre_eV": -7.43, "lower_mark_eV": -7.6, "upper_mark_eV": -5.3}, "Sn 5p": {"electrons_per_atom": 4.4, "centre_eV": -1.97, "lower_mark_eV": -3.0, "upper_mark_eV": -1.0}}, "states_at_the_fermi_level_per_eV_per_atom": 0.4, "mean_states_per_eV_per_atom_in_ranges_from_the_fermi_level": {"−1.5 to 0 eV": 0.61, "−0.3 to 0 eV": 0.3, "0 to 0.3 eV": 0.53, "0 to 1.5 eV": 0.94}, "shares_at_the_fermi_level_percent": {"Ca 3d": 65, "Ga 4p": 7, "Sn 5p": 3, "Ga 4s": 1, "the rest": 24}, "states_at_the_fermi_level_per_eV_per_atom_of_its_element": {"Ca 3d": 0.36, "Ga 4s": 0.016, "Ga 4p": 0.15, "Sn 5s": 0.018, "Sn 5p": 0.11}}, "ground_state": {"method": "r²SCAN", "program": "our DFT code", "energy_above_hull_meV_per_atom": 30, "magnetic_order": "ferromagnetic", "kind_of_order_is_decided_in_this_method": false}, "notes_on_the_results": {"notes": ["Within 1.5 eV of the Fermi level the density of states, per eV and atom and averaged over about 0.1 eV, is highest (1.32) at +1.25 eV. Within 1.5 eV of the Fermi level it is lowest (0.20) at −0.55 eV.", "The remaining notes are on the crystal's structure and ground state.", "The magnetic order is undecided, since a rougher run with opposed spins, which are slight within the atomic spheres, ended near or below parallel spins and wasn't followed up. DFT often gives a metal weak moments that the real one lacks, so this one's may not be real."]}, "run_times": {"this_property": ["Our DFT code, r²SCAN single point with density of states, 4 runs (11 atoms, 245 k-points, 1,690-point k-mesh for the density of states, spin-polarised): 3.4 to 7.4 min each on 16 vCPUs (AMD EPYC), summing to 20 min.", "Of these, the runs added for the analysis of the shells (methods run: r²SCAN) used 3.0 vCPU-hours.", "Of these, the runs added for the analysis of the Fermi level (methods run: r²SCAN) used 2.4 vCPU-hours.", "A calculation may also rest on runs that weren't added for it."]}}